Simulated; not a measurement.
{"material": "HfO2 with Al on 6.25% of the cation sites, Si on 3.12% of the cation sites and compensating vacancies on 1.56% of the O sites, stress-free", "series": ["Fluorite oxides with 2 Al on cation sites, 1 Si on cation sites and 1 anion vacancy, in a cell of 32 formula units, stress-free: the host changes", "HfO2 with 2 X on cation sites, 1 Si on cation sites and 1 anion vacancy, in a cell of 32 formula units, stress-free: the element X changes", "HfO2 with 2 Al on cation sites, 1 X on cation sites and 1 anion vacancy, in a cell of 32 formula units, stress-free: the element X changes", "HfO2 with 2n Al on cation sites, n Si on cation sites and n anion vacancies, in a cell of 32 formula units, stress-free: the number n changes"], "method": "Plane-wave PAW DFT in our DFT code, with static nuclei, in a neutral periodic cell of 32 formula units, Hf29Al2SiO63. Structures were searched with the learned potential PET-MAD, which also proposed the steps, and relaxed on r²SCAN+rVV10's forces at the k-point (¼, ¼, ¼). Values in r²SCAN, PBEsol and LDA are each relaxed again in that functional, on its own lattice, and HSE06's are single points on the r²SCAN+rVV10 structures. Energies, gaps and charges are taken on four k-points that include Γ, after a search for lower electronic states, which also tries spin in the main method, and in the others if the gap is narrow. A gap is between the last filled and the first empty level there, a defect's included. The smooth cutoff is centred at 570 eV, or 510 eV in HSE06. The cell's edges are free and its angles held, but for the monoclinic phase's own. The polar phase's long axis is a, its polar and spacer layers alternate along b, and its polar axis is c. Space groups are those of the pure oxides. Each phase was tested for a plateau by relaxing its atoms further, towards 0.001 eV/Å, and then its cell if they moved, and any fall of over 0.5 meV per formula unit was kept. The cations are in one fixed quasi-random arrangement. Coordinations are Hoppe's effective ones, with their weighted bond lengths. PET-MAD tried each compensating vacancy or guest anion on each site in turn, separately in each stress-free phase. The search for the tetragonal phase leans against forms in which Hf and Zr lose their eighth bond, and of two searches for a sevenfold phase, one that keeps it whole is preferred to one that half collapses. Two cells' levels are lined up by the mean electrostatic potential at their O atoms. There is no vibrational, surface or interface energy.", "known_errors": ["The checks against measurements give mean differences, for r²SCAN+rVV10 unless another method is named. Our marks were set beforehand. A value's is in brackets, and changes between compositions or stresses have to be within 50% of their size, with 80% going the right way.", "The polar phase's lattice constants, against measured ones of HfO2 with Ce, Y or Zr and of ZrO2: 0.6% off on 16 values (mark 1%). This met our marks.", "The HSE06 gap, against a film of Hf0.5Zr0.5O2: 6% too high on 1 value (mark 10%). This met our marks.", "The tetragonal phase's energy over the monoclinic's at 0 K, against the heats of that change in hot HfO2 and ZrO2: 28% too high on 2 values (mark 30%); the change is 98% off. This missed our marks.", "Whether the dopants with which one lab found a high remanent polarisation (Y, La, Sr, Ba, Nd, Sm and Er) favour polar over monoclinic HfO2, at 6.25%, more than those with a low one (Al, Ga, In, Mg, Co and Ni): 42 of 42 pairs go the right way. This met our marks. The order within either group wasn't tested.", "Which way HfO2's phases move with more Y, Sr, Ba, Mg or Ce, against experiment: 5 of 6 go the right way. This met our marks. The wrong one is Mg's.", "Other dopants weren't checked, nor the effects of vacancies or strain.", "VASP's r²SCAN+rVV10 differs by 6% on 23 energies (of 36 meV per formula unit on average).", "In undoped crystals, on 33 energies (of 47 meV per formula unit on average), the differences from the RPA are 6% for r²SCAN+rVV10, 33% for r²SCAN, 13% for PBEsol, 35% for LDA and 50% for HSE06.", "A doped cell's stress-free phases are searched twice, the second time harder. So a lower form may remain.", "Another quasi-random arrangement of the dopants changed 84 energies between phases by 24% on average, and 28 meV per formula unit at most."], "doubts": ["Some of these results are doubtful; see the notes after them."], "energy_over_the_polar_phase_meV_per_formula_unit": {"monoclinic (P2₁/c)": {"r²SCAN+rVV10": -32.9, "r²SCAN": -51.4, "PBEsol": -45.7, "LDA": -31.7, "HSE06": -61.0, "methods_agree_on_the_sign": "yes"}, "antipolar orthorhombic (Pbca)": {"r²SCAN+rVV10": 4.8, "r²SCAN": 9.7, "PBEsol": 9.4, "LDA": 8.5, "HSE06": 13.7, "methods_agree_on_the_sign": "yes"}, "tetragonal (P4₂/nmc)": {"r²SCAN+rVV10": -30.1, "r²SCAN": -31.8, "PBEsol": -24.3, "LDA": -25.1, "HSE06": -34.8, "methods_agree_on_the_sign": "yes"}, "non-polar orthorhombic (Pbcn)": {"r²SCAN+rVV10": 49.7, "r²SCAN": 16.9, "PBEsol": 47.8, "HSE06": 3.1, "methods_agree_on_the_sign": "yes among these, but there is no value in LDA"}}, "lowest_of_these": {"r²SCAN+rVV10": "monoclinic", "r²SCAN": "monoclinic", "PBEsol": "monoclinic", "LDA": "monoclinic", "HSE06": "monoclinic"}, "r²SCAN+rVV10_over_the_polar_phase_in_two_other_quasi_random_arrangements_searched_once_meV_per_formula_unit": [{"monoclinic": -47.5, "antipolar": -18.9, "tetragonal": -15.2, "Pbcn": 21.2}, {"monoclinic": -19.3, "antipolar": 19.5, "tetragonal": -19.6, "Pbcn": 52.6}], "changes": {"from": "HfO2, stress-free", "the monoclinic (P2₁/c) phase's energy over the polar phase's, in meV per formula unit": {"r²SCAN+rVV10": 11.3, "r²SCAN": 10.3, "PBEsol": 15.1, "LDA": 17.9, "HSE06": 8.3, "methods_agree_on_the_sign": "yes"}, "the antipolar orthorhombic (Pbca) phase's energy over the polar phase's, in meV per formula unit": {"r²SCAN+rVV10": 24.6, "r²SCAN": 25.7, "PBEsol": 26.1, "LDA": 27.1, "HSE06": 27.1, "methods_agree_on_the_sign": "yes"}, "the tetragonal (P4₂/nmc) phase's energy over the polar phase's, in meV per formula unit": {"r²SCAN+rVV10": -111.4, "r²SCAN": -114.5, "PBEsol": -99.6, "LDA": -93.4, "HSE06": -112.0, "methods_agree_on_the_sign": "yes"}, "the non-polar orthorhombic (Pbcn) phase's energy over the polar phase's, in meV per formula unit": {"r²SCAN+rVV10": -16.2, "r²SCAN": -3.5, "PBEsol": -14.8, "HSE06": 7.2, "methods_agree_on_the_sign": "no among these, but there is no value in LDA"}, "the polar phase's gap, in eV": {"r²SCAN+rVV10": -0.63, "r²SCAN": -0.6, "PBEsol": -0.52, "LDA": -0.52, "HSE06": -0.64, "methods_agree_on_the_sign": "yes"}, "the polar phase's last filled and first empty levels, in eV": {"HSE06": [0.02, -0.63]}}, "phases": {"polar orthorhombic (Pca2₁)": {"search": "PET-MAD relaxed 123 starts, of which 104 kept this phase, and r²SCAN+rVV10 refined 14.", "r²SCAN+rVV10": {"a_b_c_A": [5.23, 4.972, 5.022], "volume_per_cation_site_A3": 32.65, "by_element": {"Al": {"coordination": 5.0, "bond_A": 1.895, "bader_charge_e": 2.59}, "Hf": {"coordination": 6.4, "bond_A": 2.118, "bader_charge_e": 2.73}, "Si": {"coordination": 5.8, "bond_A": 1.807, "bader_charge_e": 3.32}, "O": {"coordination": 3.2, "bond_A": 2.084, "bader_charge_e": -1.39}}, "mean_anion_shifts_from_fluorite_A": {"tetragonal_along_a": 0.368, "polar_along_c": 0.203, "antipolar_along_c": 0.243}, "rms_shift_from_the_pure_phase_A": 0.23}, "r²SCAN": {"a_b_c_A": [5.255, 4.983, 5.036]}, "PBEsol": {"a_b_c_A": [5.225, 4.974, 5.02]}, "LDA": {"a_b_c_A": [5.169, 4.935, 4.978]}, "gap_eV": {"r²SCAN+rVV10": 4.35, "r²SCAN": 4.38, "PBEsol": 3.86, "LDA": 3.85, "HSE06": 5.5}, "lowest_sites_found": [{"what": "anion vacancy", "bonded_sites": ["Al", "Hf", "Hf"], "nearest_dopant_A": 2.1}]}, "monoclinic (P2₁/c)": {"search": "PET-MAD relaxed 91 starts, of which 91 kept this phase, and r²SCAN+rVV10 refined 17.", "r²SCAN+rVV10": {"a_b_c_A": [5.302, 5.09, 5.105], "angles_deg": [90.0, 90.0, 99.2], "volume_per_cation_site_A3": 33.99, "by_element": {"Al": {"coordination": 5.3, "bond_A": 1.93, "bader_charge_e": 2.6}, "Hf": {"coordination": 6.4, "bond_A": 2.11, "bader_charge_e": 2.72}, "Si": {"coordination": 4.0, "bond_A": 1.673, "bader_charge_e": 3.29}, "O": {"coordination": 3.1, "bond_A": 2.072, "bader_charge_e": -1.39}}}, "r²SCAN": {"a_b_c_A": [5.318, 5.104, 5.117], "angles_deg": [90.0, 90.0, 99.3]}, "PBEsol": {"a_b_c_A": [5.285, 5.088, 5.122], "angles_deg": [90.0, 90.0, 99.7]}, "LDA": {"a_b_c_A": [5.229, 5.041, 5.086], "angles_deg": [90.0, 90.0, 99.7]}, "gap_eV": {"r²SCAN+rVV10": 4.54, "r²SCAN": 4.61, "PBEsol": 3.97, "LDA": 3.9, "HSE06": 5.7}, "last_filled_and_first_empty_levels'_shifts_from_the_polar_phase_eV": {"HSE06": [0.11, 0.31]}, "lowest_sites_found": [{"what": "anion vacancy", "bonded_sites": ["Hf", "Hf", "Si"], "nearest_dopant_A": 2.1}]}, "antipolar orthorhombic (Pbca)": {"search": "PET-MAD relaxed 91 starts, of which 91 kept this phase, and r²SCAN+rVV10 refined 11.", "r²SCAN+rVV10": {"a_b_c_A": [5.164, 4.987, 5.03], "volume_per_cation_site_A3": 32.38, "by_element": {"Al": {"coordination": 5.7, "bond_A": 1.963, "bader_charge_e": 2.6}, "Hf": {"coordination": 6.7, "bond_A": 2.125, "bader_charge_e": 2.73}, "Si": {"coordination": 4.0, "bond_A": 1.663, "bader_charge_e": 3.3}, "O": {"coordination": 3.2, "bond_A": 2.084, "bader_charge_e": -1.39}}}, "r²SCAN": {"a_b_c_A": [5.173, 5.003, 5.046]}, "PBEsol": {"a_b_c_A": [5.162, 4.988, 5.031]}, "LDA": {"a_b_c_A": [5.12, 4.945, 4.986]}, "gap_eV": {"r²SCAN+rVV10": 4.52, "r²SCAN": 4.53, "PBEsol": 3.97, "LDA": 3.96, "HSE06": 5.67}, "last_filled_and_first_empty_levels'_shifts_from_the_polar_phase_eV": {"HSE06": [0.12, 0.29]}, "lowest_sites_found": [{"what": "anion vacancy", "bonded_sites": ["Hf", "Hf", "Hf", "Si"], "nearest_dopant_A": 2.2}]}, "tetragonal (P4₂/nmc)": {"search": "PET-MAD relaxed 107 starts, of which 107 kept this phase, and r²SCAN+rVV10 refined 12.", "r²SCAN+rVV10": {"a_b_c_A": [5.175, 5.023, 5.045], "volume_per_cation_site_A3": 32.78, "by_element": {"Al": {"coordination": 4.8, "bond_A": 1.865, "bader_charge_e": 2.59}, "Hf": {"coordination": 6.5, "bond_A": 2.124, "bader_charge_e": 2.73}, "Si": {"coordination": 4.0, "bond_A": 1.638, "bader_charge_e": 3.31}, "O": {"coordination": 3.1, "bond_A": 2.076, "bader_charge_e": -1.39}}, "rms_shift_from_the_pure_phase_A": 0.36, "share_of_Hf_and_Zr_with_eight_bonds_of_those_that_vacancies_allow": 0.39}, "r²SCAN": {"a_b_c_A": [5.196, 5.034, 5.056]}, "PBEsol": {"a_b_c_A": [5.171, 5.023, 5.046]}, "LDA": {"a_b_c_A": [5.115, 4.982, 5.005]}, "gap_eV": {"r²SCAN+rVV10": 4.82, "r²SCAN": 4.85, "PBEsol": 4.26, "LDA": 4.22, "HSE06": 6.01}, "last_filled_and_first_empty_levels'_shifts_from_the_polar_phase_eV": {"HSE06": [0.09, 0.6]}, "lowest_sites_found": [{"what": "anion vacancy", "bonded_sites": ["Hf", "Hf", "Hf", "Si"], "nearest_dopant_A": 2.1}]}, "non-polar orthorhombic (Pbcn)": {"search": "PET-MAD relaxed 91 starts, of which 91 kept this phase, and r²SCAN+rVV10 refined 16.", "r²SCAN+rVV10": {"a_b_c_A": [5.572, 4.892, 5.126], "volume_per_cation_site_A3": 34.93, "by_element": {"Al": {"coordination": 5.4, "bond_A": 1.898, "bader_charge_e": 2.6}, "Hf": {"coordination": 5.7, "bond_A": 2.077, "bader_charge_e": 2.73}, "Si": {"coordination": 5.8, "bond_A": 1.819, "bader_charge_e": 3.32}, "O": {"coordination": 2.8, "bond_A": 2.048, "bader_charge_e": -1.39}}}, "r²SCAN": {"a_b_c_A": [5.651, 4.872, 5.162]}, "PBEsol": {"a_b_c_A": [5.582, 4.892, 5.128]}, "gap_eV": {"r²SCAN+rVV10": 4.3, "r²SCAN": 4.31, "PBEsol": 3.95, "HSE06": 5.53}, "last_filled_and_first_empty_levels'_shifts_from_the_polar_phase_eV": {"HSE06": [-0.15, -0.11]}, "lowest_sites_found": [{"what": "anion vacancy", "bonded_sites": ["Al", "Hf", "Hf"], "nearest_dopant_A": 2.0}]}}, "r²SCAN+rVV10_structure_of_the_polar_phase": {"cell_A": [[10.459, 0.0, 0.0], [0.0, 9.945, 0.0], [0.0, 0.0, 10.044]], "fractional_positions": {"Al": "0.9939 0.0029 0.0011; 0.5334 0.4946 0.5155", "Hf": "0.0172 0.0080 0.5012; 0.9861 0.2389 0.2455; 0.9891 0.2301 0.7602; 0.0235 0.5117 0.0039; 0.0081 0.5045 0.4983; 0.9928 0.7611 0.2512; 0.9825 0.7453 0.7469; 0.2349 0.0157 0.2397; 0.2468 0.0052 0.7454; 0.2698 0.2637 0.0163; 0.2666 0.2510 0.5005; 0.2334 0.5088 0.7381; 0.2760 0.7326 0.0031; 0.2605 0.7284 0.4773; 0.5023 0.0072 0.0054; 0.5121 0.0058 0.4955; 0.4855 0.2618 0.2643; 0.4828 0.2444 0.7529; 0.5293 0.5121 0.9919; 0.4890 0.7369 0.2511; 0.4774 0.7328 0.7282; 0.7321 0.0112 0.2449; 0.7275 0.0047 0.7538; 0.7652 0.2414 0.0012; 0.7676 0.2378 0.5032; 0.7345 0.5055 0.2581; 0.7387 0.5077 0.7463; 0.7732 0.7456 0.9987; 0.7580 0.7407 0.4987", "Si": "0.2104 0.5017 0.2616", "O": "0.1396 0.1571 0.1288; 0.1144 0.1415 0.3779; 0.1416 0.1429 0.6298; 0.0982 0.0830 0.8790; 0.0737 0.4136 0.1886; 0.1852 0.4130 0.4145; 0.0692 0.4011 0.6712; 0.1809 0.4082 0.9140; 0.1699 0.6148 0.1281; 0.1021 0.6261 0.3613; 0.1324 0.6412 0.6159; 0.1209 0.6615 0.8782; 0.0826 0.9005 0.1269; 0.1630 0.8877 0.3872; 0.0783 0.9021 0.6697; 0.3902 0.1315 0.1327; 0.3606 0.1117 0.3785; 0.3866 0.1031 0.6293; 0.3477 0.1227 0.8820; 0.3120 0.3801 0.1881; 0.4368 0.3542 0.4403; 0.3179 0.3412 0.6787; 0.4358 0.3488 0.9310; 0.4173 0.6388 0.0929; 0.3301 0.6106 0.3248; 0.3906 0.5965 0.5920; 0.3683 0.6064 0.8566; 0.3315 0.8679 0.1471; 0.4205 0.8427 0.4137; 0.3163 0.8367 0.6513; 0.3900 0.8695 0.8895; 0.6366 0.1457 0.1247; 0.6131 0.1443 0.3756; 0.6342 0.1410 0.6264; 0.6016 0.1389 0.8780; 0.5717 0.4119 0.1717; 0.6800 0.4050 0.4347; 0.5694 0.4089 0.6804; 0.6921 0.4104 0.9240; 0.6549 0.6434 0.1282; 0.5967 0.6264 0.3793; 0.6329 0.6354 0.6194; 0.6188 0.6521 0.8688; 0.5695 0.9070 0.1730; 0.6735 0.9022 0.4172; 0.5676 0.9011 0.6665; 0.6686 0.9060 0.9296; 0.8924 0.1007 0.1155; 0.8647 0.1039 0.3717; 0.8886 0.1013 0.6252; 0.8501 0.1144 0.8700; 0.8216 0.3418 0.1783; 0.9310 0.3382 0.4248; 0.8239 0.3376 0.6803; 0.9446 0.3359 0.9374; 0.9070 0.6210 0.1258; 0.8576 0.6107 0.3760; 0.8833 0.6055 0.6245; 0.8722 0.6057 0.8761; 0.8252 0.8488 0.1755; 0.9267 0.8439 0.4280; 0.8151 0.8399 0.6752; 0.9291 0.8576 0.9168"}}, "notes_on_the_results": {"doubts": ["The cell that is listed as tetragonal is so only on average. It has distorted with the cell's own period, and only 39% of the Hf and Zr that could have eight bonds keep them. An undistorted tetragonal phase would lie higher.", "In LDA, the Pbcn phase relaxed to a structure nearer to the polar phase. It ended 0.19 Å rms from the pure polar phase, with 0 atoms over 0.7 Å from its sites, and 19% of the way to the Pbcn phase."]}, "run_times": ["one phase's search with PET-MAD, and its r²SCAN+rVV10 relaxations in our DFT code, 20 runs (95 atoms): 230 to 3,905 s each on 8 vCPUs (AMD EPYC, AMD EPYC 9755, Intel Xeon).", "tighter r²SCAN+rVV10 relaxations of the phases in our DFT code, 15 runs (95 atoms): 66 to 539 s each on 8 vCPUs (AMD EPYC, Intel Xeon).", "r²SCAN+rVV10 single points in our DFT code, with a search for lower electronic states and Bader charges (95 atoms): 1,636 s on 8 vCPUs (AMD EPYC).", "the phases, bands and saddle relaxed again in r²SCAN, in our DFT code, with steps from PET-MAD (95 atoms): 2,865 s on 8 vCPUs (Intel Xeon).", "tighter r²SCAN relaxations of the phases in our DFT code (95 atoms): 226 s on 8 vCPUs (AMD EPYC).", "r²SCAN single points in our DFT code, with a search for lower electronic states (95 atoms): 584 s on 8 vCPUs (AMD EPYC).", "the phases, bands and saddle relaxed again in PBEsol, in our DFT code, with steps from PET-MAD (95 atoms): 2,560 s on 8 vCPUs (Intel Xeon).", "tighter PBEsol relaxations of the phases in our DFT code (95 atoms): 228 s on 8 vCPUs (Intel Xeon).", "PBEsol single points in our DFT code, with a search for lower electronic states (95 atoms): 356 s on 8 vCPUs (Intel Xeon).", "the phases, bands and saddle relaxed again in LDA, in our DFT code, with steps from PET-MAD (95 atoms): 3,572 s on 8 vCPUs (Intel Xeon).", "tighter LDA relaxations of the phases in our DFT code (95 atoms): 277 s on 8 vCPUs (Intel Xeon).", "LDA single points in our DFT code, with a search for lower electronic states (95 atoms): 170 s on 8 vCPUs (Intel Xeon).", "HSE06 single points in our DFT code, with a search for lower electronic states (95 atoms): 6,060 s on 16 vCPUs (Intel Xeon).", "r²SCAN+rVV10 single points in our DFT code, with a search for lower electronic states, 2 runs (95 atoms): 428 to 670 s each on 8 vCPUs (Intel Xeon).", "HSE06 single points in our DFT code, with a search for lower electronic states (95 atoms): 80 s on one H100."]}